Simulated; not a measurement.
{"conductor": "Rh (fcc)", "boundary": "Σ5 (210)[001] symmetric tilt boundary", "disorientation_deg": 36.9, "guest": "C", "series": ["The resistance that guests add to the Σ5 (210)[001] symmetric tilt boundary of Rh (fcc)", "The resistance that C adds to conductors' grain boundaries"], "method": "Landauer transmission at zero bias between two semi-infinite perfect crystals, from plane-wave PAW DFT in our DFT code, in r²SCAN, PBEsol and LAK (the meta-GGA of Lebeda, Aschebrock and Kümmel), all on one structure. The junction's potential comes from a slab of 60 atoms, with about 15 Å or more of each crystal, k-points that span 38 Å or more, a Gaussian smearing of 0.1 eV and no search for lower electronic states. The program then solved that slab again with Fermi–Dirac occupations at 300 K, on k-points that it chose for an error of 1% in the resistance (612 inequivalent ones in r²SCAN, where the table of runs counts the first run's). Each crystal's potential comes from a bulk run of its own. The plane waves fade out smoothly around 450 eV in r²SCAN, 390 eV in PBEsol and 570 eV in LAK. The conductance per area, G, is averaged over the electrons' energies at 300 K, with the atoms at rest, and is summed over 785 inequivalent k-points in r²SCAN, which the program refined. With G₁ and G₂ the perfect crystals' ballistic conductances, the specific resistance is 1/G − (1/G₁ + 1/G₂)/2, a formula that takes the arriving electrons' directions to be randomised. 1 fΩ m² is 10⁻¹⁵ Ω m². Those sizes and methods are of the cell with 6.19 guests per nm². The clean boundary has the same cutoffs, in its own repeat.", "structure_found_by": "The clean boundary is flat, ordered and at 0 K. 1,798 trials on interatomic potentials, ranked by the learned potential PET-MAD, proposed its forms. r²SCAN relaxed the best in a periodic bicrystal, whose boundaries are about 13 Å apart, and this is the lowest that ended soundly, or the simplest that ties with it. It was then set between two perfect crystals at r²SCAN's lattice, which were held at the offset of that bicrystal's grains, and r²SCAN relaxed the 20 Å between them again, in a slab with about 7 Å or more of each. At 1.24 guests per nm², a learned potential proposed the guest's sites, r²SCAN relaxed 7 of them, and the lowest sound one was taken. Each denser cell starts from that site in a smaller repeat, with no new search, so it needn't be the lowest form at its coverage, and whether it would form wasn't calculated. Every cell was relaxed as a bicrystal with guests at one of its two boundaries, whose grains could part and slide, and then between perfect crystals as the clean one was. The guests are an ordered array, and not a random one. The dilute guest had no moment over 0.1 μB, so no cell has spin.", "tests": "On 15 ordered grain boundaries in 11 conductors, 25 Å of each crystal in the slab changed the resistance by at most 0.5%. Relaxing a region about 10 Å thicker around each of those boundaries changed its resistance by at most 2%. As a second code, SIESTA with TBtrans repeated 200 of our smaller ordered boundaries in PBEsol, on the same structures and by the same formula. Of those, 95 had a guest, and 183 were drawn at random. It gave no result on 2 more. Our DFT code's whole resistance differed from SIESTA's by a median 1.3%, and by at most 20%. In seven null tests, in which the guest was the host's own atom in a shaken supercell, the resistance came within 1.5% of the clean boundary's, and our margin for a real change is twice that. Without the refined run, what the guests add in the main method moved by a median 0.2% of the clean boundary's resistance, and by at most 3%, in 51 cells of 19 cases. A null test at copper's coherent twin was then 3.6% off, so without that run the margin is 7% at a boundary that reflects under a tenth.", "lab_check": "We found no usable measurement of what a known amount of an impurity adds to a boundary's resistance. On elemental metals' clean boundaries this method missed its lab check, as in earlier studies, since real polycrystals resisted up to several times as much.", "the_dilute_site": {"about": "In r²SCAN, PBEsol and RPBE, on r²SCAN's structures, scaled to each method's lattice, at a fixed length and at 0 K. A negative energy favours the boundary over the guest's lowest site in the bulk. In 20 tests, twice the area moved such an energy by about 0.04 eV on average (3 to 6% of the mean size), and by 0.2 eV at most. The lab check above isn't of these energies.", "sort": "an added atom", "distance_from_the_boundary's_plane_A": 0.04, "segregation_energy_eV": {"r²SCAN": -1.05, "PBEsol": -1.09, "RPBE": -0.89}}, "by_coverage": [{"guests_per_nm2": 1.24, "guests'_spacing_along_their_rows_and_between_those_A": [8.5, 9.5], "doubts": ["Some of these results are doubtful; see the notes after them."], "results": {"r²SCAN": {"specific_resistance_fOhm_m2": 0.331, "conductance_per_fOhm_m2": 1.323, "perfect_crystal's_ballistic_conductance_per_fOhm_m2": 2.36, "percent_of_channels_reflected": 43.8, "program's_estimate_of_the_k_sum's_error_in_the_conductance_percent": 0.8}, "PBEsol": {"specific_resistance_fOhm_m2": 0.338, "conductance_per_fOhm_m2": 1.306, "perfect_crystal's_ballistic_conductance_per_fOhm_m2": 2.34, "percent_of_channels_reflected": 44.2, "program's_estimate_of_the_k_sum's_error_in_the_conductance_percent": 0.8}, "LAK": {"specific_resistance_fOhm_m2": 0.325, "conductance_per_fOhm_m2": 1.339, "perfect_crystal's_ballistic_conductance_per_fOhm_m2": 2.37, "percent_of_channels_reflected": 43.6, "program's_estimate_of_the_k_sum's_error_in_the_conductance_percent": 0.7}}, "clean_boundary's_specific_resistance_fOhm_m2": {"r²SCAN": 0.309, "PBEsol": 0.318, "LAK": 0.302}, "added_resistance_fOhm_m2": {"r²SCAN": 0.022, "PBEsol": 0.02, "LAK": 0.023}, "added_as_percent_of_the_clean": {"r²SCAN": 7, "PBEsol": 6, "LAK": 8}, "agreement": "All 3 methods with a value have it raise the resistance, by 6% to 8%.", "in_r²SCAN": {"guest's_neighbours_within_1.25_times_its_shortest_bonds_A": {"Rh": [2.0, 2.0, 2.06, 2.06, 2.12, 2.12]}, "widening_over_the_clean_boundary_A": 0.06, "grains'_slide_from_the_start_A": 0.04, "largest_change_in_a_distance_under_3.5_A_from_the_start_A": 0.03, "guest's_Bader_charge_e": -0.59}, "notes_on_the_results": {"doubts": ["In r²SCAN and LAK this cell or the clean one lacks the second, refined self-consistent run, so their difference is less sure.", "In the transmission's longer slab r²SCAN leaves a force of 0.10 eV/Å on a relaxed atom."]}}, {"guests_per_nm2": 3.1, "guests'_spacing_along_their_rows_and_between_those_A": [4.7, 6.9], "doubts": ["Some of these results are doubtful; see the notes after them."], "results": {"r²SCAN": {"specific_resistance_fOhm_m2": 0.376, "conductance_per_fOhm_m2": 1.249, "perfect_crystal's_ballistic_conductance_per_fOhm_m2": 2.36, "percent_of_channels_reflected": 47.0, "program's_estimate_of_the_k_sum's_error_in_the_conductance_percent": 0.8}, "PBEsol": {"specific_resistance_fOhm_m2": 0.384, "conductance_per_fOhm_m2": 1.233, "perfect_crystal's_ballistic_conductance_per_fOhm_m2": 2.34, "percent_of_channels_reflected": 47.4, "program's_estimate_of_the_k_sum's_error_in_the_conductance_percent": 0.8}, "LAK": {"specific_resistance_fOhm_m2": 0.368, "conductance_per_fOhm_m2": 1.266, "perfect_crystal's_ballistic_conductance_per_fOhm_m2": 2.37, "percent_of_channels_reflected": 46.6, "program's_estimate_of_the_k_sum's_error_in_the_conductance_percent": 0.8}}, "clean_boundary's_specific_resistance_fOhm_m2": {"r²SCAN": 0.309, "PBEsol": 0.318, "LAK": 0.302}, "added_resistance_fOhm_m2": {"r²SCAN": 0.067, "PBEsol": 0.067, "LAK": 0.066}, "added_as_percent_of_the_clean": {"r²SCAN": 22, "PBEsol": 21, "LAK": 22}, "agreement": "All 3 methods with a value have it raise the resistance, by 21% to 22%.", "in_r²SCAN": {"guest's_neighbours_within_1.25_times_its_shortest_bonds_A": {"Rh": [2.0, 2.0, 2.09, 2.09, 2.11, 2.11]}, "widening_over_the_clean_boundary_A": 0.15, "grains'_slide_from_the_start_A": 0.06, "largest_change_in_a_distance_under_3.5_A_from_the_start_A": 0.14, "guest's_Bader_charge_e": -0.58}, "notes_on_the_results": {"doubts": ["In the transmission's longer slab r²SCAN leaves a force of 0.11 eV/Å on a relaxed atom."]}}, {"guests_per_nm2": 6.19, "guests'_spacing_along_their_rows_and_between_those_A": [3.8, 4.3], "doubts": ["Some of these results are doubtful; see the notes after them."], "results": {"r²SCAN": {"specific_resistance_fOhm_m2": 0.559, "conductance_per_fOhm_m2": 1.018, "perfect_crystal's_ballistic_conductance_per_fOhm_m2": 2.36, "percent_of_channels_reflected": 56.8, "program's_estimate_of_the_k_sum's_error_in_the_conductance_percent": 0.8}, "PBEsol": {"specific_resistance_fOhm_m2": 0.569, "conductance_per_fOhm_m2": 1.005, "perfect_crystal's_ballistic_conductance_per_fOhm_m2": 2.35, "percent_of_channels_reflected": 57.2, "program's_estimate_of_the_k_sum's_error_in_the_conductance_percent": 0.8}, "LAK": {"specific_resistance_fOhm_m2": 0.546, "conductance_per_fOhm_m2": 1.034, "perfect_crystal's_ballistic_conductance_per_fOhm_m2": 2.37, "percent_of_channels_reflected": 56.4, "program's_estimate_of_the_k_sum's_error_in_the_conductance_percent": 0.8}}, "clean_boundary's_specific_resistance_fOhm_m2": {"r²SCAN": 0.309, "PBEsol": 0.318, "LAK": 0.302}, "added_resistance_fOhm_m2": {"r²SCAN": 0.249, "PBEsol": 0.251, "LAK": 0.244}, "added_as_percent_of_the_clean": {"r²SCAN": 81, "PBEsol": 79, "LAK": 81}, "agreement": "All 3 methods with a value have it raise the resistance, by 79% to 81%.", "in_r²SCAN": {"guest's_neighbours_within_1.25_times_its_shortest_bonds_A": {"Rh": [1.96, 1.99, 2.0, 2.0, 2.12]}, "widening_over_the_clean_boundary_A": 0.38, "grains'_slide_from_the_start_A": 0.32, "largest_change_in_a_distance_under_3.5_A_from_the_start_A": 0.58, "guest's_Bader_charge_e": -0.59}, "notes_on_the_results": {"doubts": ["In the transmission's longer slab r²SCAN leaves a force of 0.10 eV/Å on a relaxed atom."]}}], "the_boundary": {"about": "In r²SCAN, for the clean boundary in the periodic bicrystal. A bond joins atoms within 3.24 Å. An atom is disturbed if its neighbours lie, as a root mean square, over a tenth of the shortest bond from their places in either grain.", "lattice_constants_A": [3.801, 3.801, 3.801], "energy_J_m2": 1.457, "excess_volume_A3_per_A2": 0.38, "repeat's_area_A2": 16.1, "the_boundary's_plane_is": "no mirror or glide plane", "disturbed_atoms_per_nm2": 31.0, "net_bonds_missing_per_nm2": 18.6, "shortest_distances_A": {"bicrystal": {"Rh–Rh": 2.37}, "bulk": {"Rh–Rh": 2.69}}}, "structure_at_6.19_guests_per_nm2": {"guest's_place_among_the_atoms_between_counted_from_0": 12, "repeat_in_the_plane_A": [[3.8006, 0.0, 0.0], [-1.9003, 4.2492, 0.0]], "lower_crystal": {"fills_the_heights_below_A": 3.122, "vectors_A": [[-3.8006, 0.0, 0.0], [-1.9003, -4.2492, 0.0], [-1.9003, -1.6997, 0.8498]], "atoms_A": [["Rh", 0.95, 3.338, 6.947]]}, "atoms_between_A": [["Rh", 0.95, 1.643, 3.547], ["Rh", 0.95, 4.189, 4.4], ["Rh", -0.95, 2.486, 5.24], ["Rh", 0.95, 0.789, 6.101], ["Rh", 0.95, 3.342, 6.932], ["Rh", 2.851, 1.643, 7.792], ["Rh", -0.95, 4.19, 8.657], ["Rh", 0.951, 2.497, 9.478], ["Rh", 2.851, 0.796, 10.323], ["Rh", -0.95, 3.307, 11.21], ["Rh", 0.951, 1.633, 11.994], ["Rh", 0.951, 4.172, 12.99], ["C", 0.951, 0.196, 13.559], ["Rh", 0.951, 1.896, 14.54], ["Rh", -0.95, 3.553, 15.341], ["Rh", 2.851, 1.057, 16.234], ["Rh", 0.951, 2.762, 17.054], ["Rh", 0.951, 0.211, 17.911], ["Rh", 2.851, 1.914, 18.752], ["Rh", 0.951, 3.614, 19.622], ["Rh", 0.951, 1.061, 20.462], ["Rh", -0.949, 2.754, 21.303], ["Rh", 2.851, 0.207, 22.154], ["Rh", 0.951, 1.912, 23.009]], "upper_crystal": {"fills_the_heights_above_A": 23.429, "vectors_A": [[3.8006, 0.0, 0.0], [1.9003, 4.2492, 0.0], [1.9003, 1.6997, 0.8498]], "atoms_A": [["Rh", 0.951, 1.056, 20.454]]}}, "run_times": ["r²SCAN relaxation between two leads, in our DFT code, 2 runs (39 to 40 atoms): 35 to 100 s each on 16 vCPUs (AMD EPYC).", "r²SCAN relaxation of a bicrystal and its third vector, in our DFT code, 2 runs (150 to 151 atoms): 17 to 22 s each on one H200.", "r²SCAN relaxation between two leads, in our DFT code, 2 runs (79 to 196 atoms): 11 to 43 s each on one H200.", "transmission in our DFT code, with no result as it passed its time limit, 2 runs: 7,204 s each on one H200.", "r²SCAN transmission in our DFT code, in which at least one calculation stopped for want of memory: 1,072 s on 32 vCPUs (AMD EPYC).", "r²SCAN transmission in our DFT code (296 atoms): 392 s on one H200.", "PBEsol transmission in our DFT code, 2 runs (119 to 296 atoms): 319 to 5,318 s each on one H200.", "LAK transmission in our DFT code, in which at least one calculation stopped for want of memory: 280 s on 32 vCPUs (AMD EPYC).", "LAK transmission in our DFT code, 2 runs (119 to 296 atoms): 528 to 544 s each on one H200.", "r²SCAN transmission in our DFT code, 2 runs (59 to 60 atoms): 7,634 to 16,591 s each on 32 vCPUs (AMD EPYC).", "PBEsol transmission in our DFT code, 2 runs (59 to 60 atoms): 10,353 to 12,623 s each on 32 vCPUs (AMD EPYC).", "LAK transmission in our DFT code, 2 runs (59 to 60 atoms): 15,009 to 31,743 s each on 32 vCPUs (AMD EPYC).", "r²SCAN relaxation of a bicrystal and its third vector, in our DFT code, 4 runs (30 to 61 atoms): 33 to 129 s each on 16 vCPUs (AMD EPYC, Intel Xeon).", "r²SCAN transmission in our DFT code (119 atoms): 436 s on one H100."]}